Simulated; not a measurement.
{"formula": "C14H8I2N4", "space_group": "P2_1/c", "property": "electric field gradients and quadrupole couplings", "method": {"name": "r²SCAN+rVV10", "program": "dft", "known_error": "In our tests on 74 crystals, 83 quadrupole couplings of various elements lay typically 10% from the measured ones, and within 25% four times in five, though small ones can be far off."}, "notes": ["The gradients are for atoms at rest. Vzz is the tensor's principal value of largest size. A coupling is the size of eQVzz/h, for the isotope's tabulated quadrupole moment Q (Stone, IAEA, INDC(NDS)-0833, 2021). A site's number counts its element's sites in the structure's order.", "Spin–orbit coupling is left out, which can move the gradients at and beside I. In our tests it moved some heavy elements' by next to nothing, and Bi's in Bi₂Se₃ by over half.", "Our tests had no ²H, and no ¹⁴N in a molecule. Where water or a CH₃, NH₃ or NH₄ group turns, a measured coupling is an average, and can be far smaller.", "The remaining notes are on the crystal's structure and ground state.", "In a crystal of molecules, the gap in r²SCAN+rVV10 was typically 35 to 45% narrower than by G₀W₀ in our tests.", "With spin–orbit coupling a gap in r²SCAN+rVV10 is usually too narrow, so it needn't be nearer the real one than the gap without."], "structure": {"cell": {"a": 4.157, "b": 6.76, "c": 27.107, "beta": 99.11}, "sites": [["C", "4e", 0.0273, 0.0198, 0.1576], ["C", "4e", 0.0483, 0.2517, 0.0961], ["C", "4e", 0.103, 0.6072, 0.8785], ["C", "4e", 0.1267, 0.6494, 0.314], ["C", "4e", 0.1922, 0.6599, 0.8328], ["C", "4e", 0.3485, 0.5163, 0.8061], ["C", "4e", 0.4582, 0.5709, 0.0113], ["H", "4e", 0.0872, 0.6295, 0.6708], ["H", "4e", 0.1215, 0.2136, 0.5603], ["H", "4e", 0.1505, 0.4606, 0.8939], ["H", "4e", 0.1961, 0.6048, 0.2789], ["N", "4e", 0.1127, 0.0694, 0.1138], ["N", "4e", 0.4742, 0.1047, 0.2858], ["I", "4e", 0.3198, 0.7071, 0.5532]], "relaxed_in": "r²SCAN+rVV10", "starting_structure": "a measured one from the Crystallography Open Database"}, "values": {"sites": {"C1": {"Vzz_1e21_V_per_m2": 3.07, "asymmetry": 0.67}, "C2": {"Vzz_1e21_V_per_m2": 3.19, "asymmetry": 0.67}, "C3": {"Vzz_1e21_V_per_m2": 3.19, "asymmetry": 0.26}, "C4": {"Vzz_1e21_V_per_m2": 3.23, "asymmetry": 0.3}, "C5": {"Vzz_1e21_V_per_m2": -2.49, "asymmetry": 0.51}, "C6": {"Vzz_1e21_V_per_m2": -3.63, "asymmetry": 0.05}, "C7": {"Vzz_1e21_V_per_m2": -0.99, "asymmetry": 0.1}, "H1": {"Vzz_1e21_V_per_m2": 2.76, "asymmetry": 0.08, "isotope": "2H", "quadrupole_coupling_size_MHz": 0.191, "highest_NQR_line_MHz": 0.147}, "H2": {"Vzz_1e21_V_per_m2": 2.72, "asymmetry": 0.07, "isotope": "2H", "quadrupole_coupling_size_MHz": 0.188, "highest_NQR_line_MHz": 0.145}, "H3": {"Vzz_1e21_V_per_m2": 2.84, "asymmetry": 0.06, "isotope": "2H", "quadrupole_coupling_size_MHz": 0.196, "highest_NQR_line_MHz": 0.15}, "H4": {"Vzz_1e21_V_per_m2": 2.78, "asymmetry": 0.06, "isotope": "2H", "quadrupole_coupling_size_MHz": 0.192, "highest_NQR_line_MHz": 0.147}, "N1": {"Vzz_1e21_V_per_m2": -8.98, "asymmetry": 0.36, "isotope": "14N", "quadrupole_coupling_size_MHz": 4.44, "highest_NQR_line_MHz": 3.73}, "N2": {"Vzz_1e21_V_per_m2": -8.23, "asymmetry": 0.01, "isotope": "14N", "quadrupole_coupling_size_MHz": 4.07, "highest_NQR_line_MHz": 3.06}, "I": {"Vzz_1e21_V_per_m2": 136, "asymmetry": 0.03, "Vzz_axis": "towards a neighbouring C", "isotope": "127I", "quadrupole_coupling_size_MHz": 2261, "highest_NQR_line_MHz": 678}}}, "ground_state": {"method": "r²SCAN+rVV10", "program": "dft", "energy_above_hull_meV_per_atom": 462, "magnetic_order": "none"}, "notes_on_the_results": {"notes": ["Among the atoms of I, Vzz lies along 2 different directions.", "By Löwdin's projections, I's p orbital along the axis of Vzz holds 0.95 electrons, and the two across it 1.91 each on average. These counts move charge from anions to cations, so they compare only between sites with like neighbours, and to about 0.03 electron. In our tests such counts followed large changes of a gradient, but not always those of about 10%.", "The remaining notes are on the crystal's structure and ground state.", "Its volume ends 9% smaller than in the measured structure from which it began. The calculation leaves out thermal and zero-point expansion."]}, "run_times": {"this_property": ["r²SCAN+rVV10 single point with electric field gradients (56 atoms, 48 k-points): 16 s on 16 vCPUs (AMD EPYC).", "r²SCAN+rVV10 single point (56 atoms, 48 k-points): 38 s on 16 vCPUs (Intel Xeon).", "Together these used 14 vCPU-minutes."]}}